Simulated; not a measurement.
{"formula": "MnRu4Al5", "space_group": "P4/mmm", "property": "plasma frequency and Fermi velocity", "method": {"name": "r²SCAN", "program": "The DFT code and BoltzTraP2 26.3.1", "known_error": "In our tests on 28 metals, its plasma frequencies missed the measured ones by 13% in the median and were mostly too high, most of all in the magnets Fe and FeSn, at 1.7 and 2.6 times the measured."}, "notes": ["BoltzTraP2 interpolated the bands from 1280 irreducible k-points. The sums over the Fermi surface are at 300 K, without spin–orbit coupling. The plasma frequency is Drude's, unscreened. All electrons are taken to have one mean free path λ, which isn't calculated. Correlations that make electrons heavier are left out.", "These are the figures of the magnetic order that is given, and can change much with that order.", "The remaining notes are on the crystal's structure and ground state.", "r²SCAN can give a metal moments that are too large, or that the real one lacks, and can choose the wrong order."], "values": {"plasma_frequency_eV": 4.85, "rms_fermi_velocity_1e5_m_per_s": 4.48, "resistivity_times_mean_free_path_1e-16_ohm_m2": 10.9, "lowest_plasma_frequency_eV": 3.34, "highest_plasma_frequency_eV": 5.45, "resistivity_times_mean_free_path_along_best_axis_1e-16_ohm_m2": 8.64, "resistivity_times_mean_free_path_along_worst_axis_1e-16_ohm_m2": 22.7}, "structure": {"cell": {"a": 3.025, "c": 14.723}, "sites": [["Mn", "1a", 0, 0, 0], ["Ru", "2g", 0, 0, 0.1964], ["Ru", "2g", 0, 0, 0.3994], ["Al", "1d", 0.5, 0.5, 0.5], ["Al", "2h", 0.5, 0.5, 0.1091], ["Al", "2h", 0.5, 0.5, 0.3006]], "relaxed_in": "r²SCAN", "starting_structure": "a calculated one from the Alexandria database"}, "ground_state": {"method": "r²SCAN", "program": "dft", "energy_above_hull_meV_per_atom": 52, "magnetic_order": "antiferromagnetic"}, "notes_on_the_results": {"notes": ["The plasma frequency is 5.45 eV in the ab plane and 3.34 along c, with a root mean square of 4.85. On their own k-mesh, these sums have 0.61 states per eV and atom at the Fermi level.", "The resistivity times λ is 8.64 × 10⁻¹⁶ Ω m² in the ab plane and 22.7 along c, with a harmonic mean of 10.9."]}, "run_times": {"this_property": ["r²SCAN single point with band energies, 12 runs (20 atoms, 512 k-points, spin-polarised): from 27 s (bands at 40 k-points) to 73 s (bands at 320 k-points) on 16 vCPUs (AMD EPYC), summing to 10 min.", "BoltzTraP2, band interpolation and Boltzmann transport, 5 runs (20 atoms, 32 bands): from 5 s (40 irreducible k-points) to 33 s (1,280 irreducible k-points) on 4 vCPUs (AMD EPYC), summing to 75 s.", "Together these used 2.7 vCPU-hours."]}}